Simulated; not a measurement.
{"property": "capture of carriers at a defect's level", "host": "bixbyite In₂O₃", "formula": "In2O3", "space_group": "Ia-3", "defect": "Mo on a site of In next to Si on a site of In", "symbol": "Mo_In–Si_In", "level": "(+3/+2)", "lies_on": "site 2 of In's 2 kinds (6 O at a mean 2.19 Å in the crystal) and site 2 of In's 2 kinds (6 O at a mean 2.19 Å in the crystal)", "series": ["Capture at the levels of Mo_In–Si_In in bixbyite In₂O₃", "Capture at the (+3/+2) level of Mo_In in bixbyite In₂O₃, alone and with a neighbouring defect", "Capture at the (+3/+2) level of Si_In in bixbyite In₂O₃, alone and with a neighbouring defect"], "method": "Every value is calculated by DFT, and not measured, in our plane-wave PAW DFT code. Each is under its method's name: the screened hybrid HSE06; DD-r²SCAN, which is r²SCAN with a share of 1/ε∞ = 0.232 of unscreened exact exchange; the middle-range hybrid HISS; or plain r²SCAN, whose gap is too narrow. The cell has 160 sites, on r²SCAN's lattice, with one mean-value k-point and smooth cutoffs centred on 510 eV (HSE06 and HISS) and 540 eV (DD-r²SCAN and r²SCAN). Each charge's start came from a search of many sites, shapes and spins in r²SCAN and HSE06, on an earlier build. HSE06 relaxed those starts. To find two states that a downhill path joins, one charge's structure is then given the other charge and relaxed. Each method relaxed both states at those spins, and followed each along the line through the minima, with closed shells kept unpolarised. Lower electronic states were searched for at both minima's structures, and not at the other points. The points take a looser SCF tolerance than the default, which moved a test's energy by under 0.2 meV. Where the carrier leaves its orbital on the defect, the difference of the two curves is extended as a straight line. Levels have Kumagai and Oba's correction (Phys. Rev. B 89, 195205), and count from that method's own band edges. The ions beyond the cell are added, as a second vibration that a point charge displaces, to the relaxation energies, Huang–Rhys factors, light, barriers and cross-sections. Cross-sections follow Alkauskas, Yan and Van de Walle (Phys. Rev. B 90, 075202), on each method's anharmonic curves. All take HSE06's electron–phonon coupling with the bands within 26 meV of the edge, uncorrected for the cell's charge, and a point charge's Sommerfeld factor at HSE06's harmonic mean mass. That analysis is by our own code. There is no spin–orbit coupling, dispersion term, vibrational entropy or narrowing of the gap by vibrations.", "lab_check": {"result": "This kind missed most of the marks that were set before it was compared with measurements. Only its levels passed. The figures are HSE06's, mostly for Si, Ge and GaN, and no gate oxide or silicon nitride was checked.", "levels": "Passed in HSE06 and DD-r²SCAN, and missed in the other two. 55 of 57 were found, and missed by 0.13 eV on average (10% of the gap), and by up to 0.67. DD-r²SCAN's missed by 0.13, HISS's by 0.18 and r²SCAN's by 0.28. Differences within a host missed by 0.14 eV, which is 90% of their mean size, though those over 0.2 eV had the right sign in 93% of pairs. The only three in oxides (Ga₂O₃ and ZnO) were all about 0.4 eV too shallow (34 to 71% of their depth). HSE06's gaps of GaN and AlN are 8% too narrow, and the other hybrids' 5 to 16% too wide. Oxides' gaps may be further off.", "relaxation_energies": "Missed. 20 were too large by 0.17 eV on average (53% of the measured mean), as an offset and not a factor, and the other hybrids' were larger still. In GaN about 0.07 eV of that comes from how the measured ones are defined. Changes within a host were good to 28%, and those over 0.1 eV had the right sign in 96% of pairs. Ten phonon energies were 37% too low, largely as they leave out the ions beyond the cell.", "light": "Missed. All 16 energies were too low, by 0.45 eV on average (17%; DD-r²SCAN's missed by 12% and HISS's by 11%) and by up to 1.3 in ZnO, though changes over 0.2 eV within a host all had the right sign. Ten widths in GaN were within 11% on average, but their order was unreliable.", "cross_sections": "Missed badly. 30 of 44 got a value. The 16 that release under three times their relaxation energy were off by a median factor of 10, and by up to 10⁵. The other 14 were off by a median factor of about 6,000, and by up to 10¹⁰ or more, nearly all too low, as were all 7 at attractive centres.", "barriers": "Missed. The cross-sections' own had a value for only 11, which missed by 0.02 eV on average, or as much as their size. Of the 16 classical barriers on the curves, 8 were under 0.1 eV, and the rest were 0.12 to 2.3 eV. So a high barrier or a small cross-section here doesn't show that the real capture is slow."}, "known_error": "A random sample, of 69 levels of 25 defects, was repeated in HSE06 in a cell about twice as large, at one k-point. In gaps over 2 eV the levels moved by 0.3% of the gap on average, the relaxation energies by 1.5% of their mean and the barriers by 5% of theirs. In narrower gaps those were 1.3%, 7% and 27%, the last mostly in a few cases. Cross-sections typically moved under twofold, but at worst by over 10⁵ (in Ge). By the later, fuller set of those repeats, about one in nine distances between the minima, and one in seven Huang–Rhys factors, moved by 10% or more. Searching 26 crossings in all coordinates changed their barriers by about 20% of their mean, and lowered 5 by over 0.1 eV. In a small cell, VASP's HSE06 repeated 172 sums of the two relaxation energies to 0.3% of their mean in the wider gaps, and to 0.5% in the narrower. In one more it ended in another electronic state, and was 55% higher. A barrier that rests on an extended curve is rough. Searching 61 defects again, with three times the random moves, found a lower state at 7 of their 183 stable charges (4%).", "definitions": "Q is the mass-weighted distance along the straight line from the higher charge's minimum (x = 0) to the lower's (x = 1). A charge's relaxation energy is its energy at the other's structure above its own minimum. Its phonon energy is from the cell's curvature along Q about that minimum, and its Huang–Rhys factor counts the phonons in its relaxation. A barrier on the curves is the least classical energy at which the two states meet, with the carrier at its band's edge. Tunnelling or a crossing off the line can make a real activation energy far lower, and a repulsive centre's field adds to it. Marcus's is (released − λ)²/4λ, for the mean relaxation energy λ, where the two are within twofold. A capture is inverted if it releases more than the final charge's relaxation energy. Light's energies are vertical ones, between the level and that band's edge. They're given where they lie in the gap and both charges keep the carrier on the defect, and don't show that it glows. A width is at half height, for a Gaussian. It takes one vibration along the line for all those in the cell, and so is narrower than they would give wherever soft and stiff ones both take part. A cross-section is for direct capture by many phonons alone, into one final structure, and is the coefficient over √(3kT/m), with the density-of-states mass. It leaves out capture through excited or hydrogen-like states, other vibrations, Auger capture and light, so a real one can be far larger. The carrier is taken to be in its band, though many oxides trap holes by themselves. A host's atom between the sites, with an empty site beside it, has sometimes just swung aside by about 1 Å, with its bonds whole. A small v is a vacancy.", "notes_with_values_in_HSE06_unless_they_name_another_method": ["In this host HSE06 traps a hole with no defect, about 0.12 eV from its band's edge. So a defect binds one only by as much as its level is deeper than that.", "Some of these results are doubtful; see the notes after them."], "band_gap_eV": {"HSE06": 2.6, "DD-r²SCAN": 3.52, "HISS": 3.55, "r²SCAN": 1.67}, "level_above_valence_band_eV": {"HSE06": 2.27, "DD-r²SCAN": 2.58, "HISS": 2.53, "r²SCAN": 1.66}, "distance_between_the_minima_u½Å": {"HSE06": 1.89, "DD-r²SCAN": 1.92, "HISS": 2.02, "r²SCAN": 1.7}, "longest_move_of_an_atom_Å": {"HSE06": 0.16, "DD-r²SCAN": 0.17, "HISS": 0.18, "r²SCAN": 0.14}, "part_of_each_relaxation_energy_from_ions_beyond_the_cell_eV": 0.22, "states": [{"charge": 3, "net_spin_μB": 1, "structure_in_HSE06": "One Mo lies on a 6-fold site of In, with 6 O at 1.80 to 2.28 Å. One Si lies on a 6-fold site of In, with 4 O at 1.67 to 1.70 Å. Those two atoms are 3.39 Å apart.", "relaxation_energy_eV": {"HSE06": 1.01, "DD-r²SCAN": 1.07, "HISS": 1.14, "r²SCAN": 0.84}, "phonon_energy_meV": {"HSE06": 45, "DD-r²SCAN": 46, "HISS": 46, "r²SCAN": 44}, "Huang_Rhys_factor": {"HSE06": 21.0, "DD-r²SCAN": 22.0, "HISS": 23.0, "r²SCAN": 17.0}}, {"charge": 2, "net_spin_μB": 2, "structure_in_HSE06": "One Mo lies on a 6-fold site of In, with 6 O at 1.92 to 2.27 Å. One Si lies 0.30 Å from a 6-fold site of In, with 4 O at 1.68 to 1.70 Å. Those two atoms are 3.37 Å apart.", "relaxation_is_a_rough_one_from_an_extended_curve_in": "HSE06, DD-r²SCAN and r²SCAN", "relaxation_energy_eV": {"HSE06": 1.0, "DD-r²SCAN": 1.09, "HISS": 1.19, "r²SCAN": 0.62}, "phonon_energy_meV": {"HSE06": 43, "DD-r²SCAN": 44, "HISS": 44, "r²SCAN": 34}, "Huang_Rhys_factor": {"HSE06": 21.0, "DD-r²SCAN": 23.0, "HISS": 25.0, "r²SCAN": 15.0}}], "electron_capture": {"reaction": "Mo_In–Si_In(+3) + e⁻ → Mo_In–Si_In(+2)", "centre": "attractive", "energy_released_eV": {"HSE06": 0.33, "DD-r²SCAN": 0.94, "HISS": 1.02, "r²SCAN": 0.01}, "barrier_rests_on_an_extended_curve_in": "HSE06, DD-r²SCAN and r²SCAN", "barrier_on_the_curves_eV": {"DD-r²SCAN": 0.01, "HISS": 0.01}, "Marcus's_barrier_eV": {"HSE06": 0.11, "DD-r²SCAN": 0.0, "HISS": 0.0, "r²SCAN": 0.18}, "absorbed_light_that_frees_the_carrier_eV": {"HSE06": 1.34, "DD-r²SCAN": 2.01, "HISS": 2.16, "r²SCAN": 0.85}, "doubts_on_the_cross_section": "An attractive centre often captures much faster through its hydrogen-like states. A value over 2.0e-13 cm² passes what s-wave scattering allows at 300 K, so it only shows that the capture is very fast.", "direct_multiphonon_cross_section_at_300_K_cm²": {"HSE06": 7.1e-15, "DD-r²SCAN": 4.8e-13, "HISS": 4.9e-13, "r²SCAN": 1.1e-15}, "its_range_among_the_hybrids_in_decades": 1.8, "in_HSE06": {"coupling_eV_per_u½Å": 0.08, "coupling_taken_at": "Mo_In–Si_In(+2)", "Sommerfeld_factor_at_300_K": 22.0, "coefficient_at_300_K_cm³_per_s": 1.8e-07, "cross_section_cm²": {"150 K": 3.4e-15, "450 K": 1.1e-14}, "its_activation_energy_near_300_K_eV": 0.03}}, "hole_capture": {"reaction": "Mo_In–Si_In(+2) + h⁺ → Mo_In–Si_In(+3)", "centre": "repulsive", "energy_released_eV": {"HSE06": 2.27, "DD-r²SCAN": 2.58, "HISS": 2.53, "r²SCAN": 1.66}, "barrier_rests_on_an_extended_curve_in": "HSE06, DD-r²SCAN, HISS and r²SCAN", "Marcus's_barrier_eV": {"HSE06": 0.4, "DD-r²SCAN": 0.52, "HISS": 0.4, "r²SCAN": 0.29}, "emitted_light_eV": {"HSE06": 1.26, "DD-r²SCAN": 1.51, "HISS": 1.38, "r²SCAN": 0.82}, "its_width_at_0_K_eV": {"HSE06": 0.51, "DD-r²SCAN": 0.52, "HISS": 0.54, "r²SCAN": 0.5}, "doubts_on_the_cross_section": "A point charge overstates the repulsion of so heavy or weakly screened a carrier.", "direct_multiphonon_cross_section_at_300_K_cm²": {"HSE06": "under 1e-24", "DD-r²SCAN": "under 1e-24", "HISS": "under 1e-24", "r²SCAN": "under 1e-24"}, "in_HSE06": {"coupling_eV_per_u½Å": 0.0081, "coupling_taken_at": "Mo_In–Si_In(+2)", "Sommerfeld_factor_at_300_K": 2.3e-10}}, "agreement_between_methods": {"the_level_lies": {"in the gap's upper half": "HSE06, DD-r²SCAN, HISS and r²SCAN"}, "the_lower_barrier_on_the_curves_is": {"the electron's": "HSE06, DD-r²SCAN and HISS", "neither, within 0.05 eV or both too high": "r²SCAN"}, "the_electron's_capture_is": {"not inverted": "HSE06, DD-r²SCAN, HISS and r²SCAN"}, "the_hole's_capture_is": {"inverted": "HSE06, DD-r²SCAN, HISS and r²SCAN"}, "range_of_λ_among_the_hybrids_as_percent_of_its_mean": 15}, "atoms_in_HSE06": {"orbital_that_takes_the_carrier": "By Löwdin's projections at x = 0.5 and one k-point, which can make like atoms differ, it has 66% on Mo1 (mostly d), 10% on O5 (mostly p) and 5% on O6 (mostly p), and 2% on the half of the atoms that is furthest from the defect.", "bonds_and_near_distances_that_change_most_Å_from_+3_to_+2": ["In1–O5 2.330 → 2.172", "O6–Mo1 1.911 → 2.034", "O5–Mo1 1.801 → 1.919", "O6–In3 2.429 → 2.325", "In2–O6 2.290 → 2.194", "O8–Mo1 1.931 → 2.026"], "columns": "atom | place at x = 0, in Å from the defect's middle | move to x = 1, in Å | moments at x = 0 and 1, in μB | Bader charges likewise", "nearest_atoms": ["Mo1 | 1.13 -1.26 -0.01 | -0.03 -0.01 0.02 | 0.81 1.61 | 2.64 2.33", "Si1 | -1.13 1.26 0.01 | 0.00 0.00 -0.01 | 0.00 0.01 | 3.27 3.27", "O1 | -2.00 2.20 -1.06 | 0.00 0.01 -0.01 | 0.00 0.00 | -1.53 -1.53", "O2 | -0.06 2.27 0.82 | -0.03 0.05 -0.02 | 0.00 0.00 | -1.53 -1.53", "O3 | -2.06 0.14 0.86 | -0.05 0.03 -0.03 | 0.00 0.00 | -1.52 -1.53", "O4 | -0.23 0.26 -1.03 | 0.00 0.00 0.01 | 0.01 0.02 | -1.50 -1.50", "O5 | 0.70 -0.25 1.42 | -0.12 0.04 0.10 | -0.01 0.06 | -1.13 -1.23", "O6 | 0.44 -2.36 -1.42 | -0.10 -0.06 -0.07 | 0.00 0.04 | -1.23 -1.28", "O7 | 2.50 -2.22 0.92 | 0.04 0.01 0.05 | 0.05 0.05 | -1.23 -1.27", "O8 | 2.43 -0.34 -1.10 | 0.06 0.02 -0.01 | 0.04 0.06 | -1.24 -1.29", "O9 | -0.17 -2.62 1.11 | 0.02 -0.01 0.01 | 0.01 0.02 | -1.28 -1.29", "O10 | -2.72 2.66 1.62 | -0.03 0.02 0.01 | 0.00 0.00 | -1.29 -1.30", "In1 | -1.14 -1.23 2.46 | 0.05 0.02 0.02 | 0.01 0.02 | 1.98 1.98", "In2 | -1.19 -1.20 -2.54 | 0.02 -0.03 -0.01 | 0.01 0.01 | 1.99 1.98", "In3 | -1.18 -3.81 -0.33 | 0.02 0.01 -0.02 | 0.00 0.01 | 1.98 1.98"]}, "curves_in_HSE06": {"columns": "x | Q in u½Å | the cell's energy in eV above its own minimum, of Mo_In–Si_In(+3) | of Mo_In–Si_In(+2). Brackets mark a point that the curve leaves out, as one charge's electrons are changing their state there or before it, and a dash one that wasn't obtained.", "points": ["-1.59 | -3.00 | (2.172) | (2.864)", "-1.19 | -2.25 | 1.418 | (1.638)", "-0.80 | -1.52 | 0.618 | (0.847)", "-0.41 | -0.77 | 0.153 | (0.391)", "0.00 | 0.00 | 0.000 | (0.247)", "0.25 | 0.47 | 0.053 | (0.300)", "0.50 | 0.95 | 0.206 | 0.196", "0.75 | 1.42 | 0.453 | 0.049", "1.00 | 1.89 | 0.786 | 0.000", "1.42 | 2.69 | 1.532 | 0.137", "1.88 | 3.56 | (2.571) | 0.597", "2.35 | 4.45 | – | 1.401", "2.85 | 5.38 | – | 2.605"]}, "host_crystal": {"primitive_cell_Å": ["5.0785 5.0785 5.0785", "5.0785 -5.0785 -5.0785", "-5.0785 5.0785 -5.0785"], "supercell_matrix": [[-1, 1, 0], [-1, -1, -2], [-1, -2, -1]], "nearest_image_Å": 14.4, "means_over_directions_in_r²SCAN": {"optical_permittivity": 4.31, "static_permittivity": 10.5, "mean_longitudinal_optical_phonon_meV": 70}, "masses_of_one_band_and_valley_in_HSE06": {"electron": {"density_of_states": 0.22, "harmonic_mean": 0.22}, "hole": {"density_of_states": 5.0, "harmonic_mean": 4.4}}}, "notes_on_the_results": {"notes_with_values_in_HSE06_unless_they_name_another_method": ["At the other charge's structure Mo_In–Si_In(+2) has a lower electronic state than the one whose values are given: by 0.09 eV in HISS (net spin 2 μB).", "In the search for starts this pair at +3 lay above its separated parts at every Fermi level, so there it isn't bound, and would last only while they can't move.", "When the lowest Mo_In–Si_In(+3) was given an electron, a carrier stayed spread over the cell as it relaxed."]}, "run_times": ["HSE06 relaxation and search for lower electronic states in our DFT code, 4 runs (160 atoms): 36 to 45 s each on one H100.", "HSE06 in our DFT code: both charges' relaxations, the points of both curves, and the searches for lower electronic states (160 atoms): 390 s on one H100.", "HSE06 relaxation of the perfect supercell, and band edges in the primitive cell, in our DFT code (160 atoms): 18 s on one H200.", "HSE06 electron–phonon couplings with the band edges in our DFT code (160 atoms): 171 s on one H100.", "DD-r²SCAN in our DFT code: both charges' relaxations, the points of both curves, and the searches for lower electronic states (160 atoms): 463 s on one H100.", "DD-r²SCAN relaxation of the perfect supercell, and band edges in the primitive cell, in our DFT code (160 atoms): 17 s on one H100.", "HISS in our DFT code: both charges' relaxations, the points of both curves, and the searches for lower electronic states (160 atoms): 516 s on one H100.", "HISS relaxation of the perfect supercell, and band edges in the primitive cell, in our DFT code (160 atoms): 38 s on one H200.", "r²SCAN in our DFT code: both charges' relaxations, the points of both curves, and the searches for lower electronic states (160 atoms): 1,122 s on 32 vCPUs (Intel Xeon 6975P-C).", "r²SCAN relaxation of the perfect supercell, and band edges in the primitive cell, in our DFT code (160 atoms): 28 s on 32 vCPUs (AMD EPYC)."]}